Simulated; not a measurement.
{"step": "CCHCHCHCCHO* + O* → CCCHCHCCHO* + OH*", "face": "Mo(111)", "about": "Part of a network of reactions for the thermal atomic layer deposition of Mo on itself. The slab was cut from the crystal at rev-vdW-DF2's lattice (a = 3.149 Å), and is 9.7 Å thick, with its lowest 50% of atoms held. In rev-vdW-DF2 its surface energy is 8% above that of the lowest face that was tried, (110). In rev-vdW-DF2's tests of this slab with Cl, CO and an adatom, a finer k-mesh than the energies' moved an energy of adsorption by up to 0.03 eV (1.5%), a wider cell (where the site was the same) by 0.010 eV (0.6%), and more held layers by 0.06 eV (3.7%), where the percentages are of those energies' mean size.", "method": "Plane-wave PAW DFT in our DFT code. rev-vdW-DF2 made the structures and vibrations, from starts that learned potentials proposed, and r²SCAN+rVV10, optB88-vdW and RPBE are single points on those structures. optB88-vdW is close kin to rev-vdW-DF2, so their agreement shows little, and RPBE has no dispersion, so it binds large fragments too weakly. A star marks what is adsorbed. Each fragment is alone in its cell on a clean face, where a film that grows is crowded and rough. Energies are electronic, with no zero-point energy unless they say so. The slab is Mo84, with its lowest 42 atoms held, in a cell of 1.20 nm² by 25 Å, with a dipole correction. Its k-mesh is 2×2 shifted for structures and 3×3 shifted for energies, which are extrapolated from a Gaussian smearing of 0.2 eV. Each energy had a search for lower electronic states. rev-vdW-DF2's also tested for a magnet, and the other methods have spin only where it found one. Wavenumbers are with the slab held still, so by the reduced mass the stretch of a bond to one of its atoms is too low, by up to about half where that atom is much the lighter. Reactants and products are each at their lowest found, and apart, from runs that aren't among those timed here. Atoms count as bonded within 1.22 times the sum of their covalent radii plus 0.1 Å, and hollows of different stacking aren't told apart.", "search": "The learned potential PET-MAD began 18 scans and 40 guesses with the bonds half made, and refined the lowest, which it also tried at 24 other places. Another learned potential climbed from 32 copies of the lowest tops. DFT tried 3 of the lowest paths, and a lower one may exist. Moves between sites and conformers are taken to be faster than the step. One calculator jumped between all these structures, which is the likely cause of any warning on its trajectory's energy.", "known_errors": ["Against 15 barriers of small molecules on Ru, Rh, Ir and NiAl, derived from measurements (three are those of functionals that match molecular beams, one of them RPBE), the mean absolute error was 0.41 eV (46% of the mean size) in rev-vdW-DF2, 0.50 (55%) in r²SCAN+rVV10, 0.35 (39%) in optB88-vdW and 0.16 (18%) in RPBE. On average rev-vdW-DF2 put the 7 from the gas 0.56 eV (77%) too low, the 5 splittings on the surface 0.29 eV (31%) too low and the 3 recombinations 0.28 eV (22%) too high. In rev-vdW-DF2, 29 differences between them of over 0.2 eV (0.87 on average) were 58% off, and 86% had the right sign. So rev-vdW-DF2 missed our pass mark (0.2 eV and 25%, with differences under 50% off and 85% right in sign). RPBE met it. Trends between faces are barely tested. No measured case had a halogen, a precursor or a large ligand, or was on Mo or a silicide.", "A random 162 steps were searched again on PET-MAD alone, about three times as hard and from another seed. In rev-vdW-DF2 its top was over 0.1 eV lower (about 14% of a typical barrier) in 24, and that much higher in 11. Only 10 of the lower ones were converged saddles that lead to the products, and those were at most 0.5 eV lower.", "As a test of the program alone, VASP made r²SCAN+rVV10 single points on the same structures for 1099 steps of smaller fragments without spin. Its barriers differed from our DFT code's by a mean 0.004 eV (0.6% of their mean size), and by at most 0.03."], "outcome": "The top is a saddle that was converged on DFT's forces, with a negative curvature along its mode. DFT relaxations from its two sides gave the structures before and after it. Those could stop at 0.05 eV/Å, so either may be a shelf and no true minimum.", "top_above_the_reactants_eV": {"rev-vdW-DF2": 1.09, "r²SCAN+rVV10": 1.12, "optB88-vdW": 1.15, "RPBE": 0.97, "range": "0.18 eV, 17% of their mean size (0.06 eV without RPBE)"}, "reaction_energy_eV": {"rev-vdW-DF2": -0.08, "r²SCAN+rVV10": -0.1, "optB88-vdW": -0.02, "RPBE": -0.17, "range": "0.15 eV, of values near zero (0.08 eV without RPBE)", "signs": "too near zero to tell"}, "rates": {"about": "By transition-state theory, at kT/h over the highest in free energy of the top and the two sides, with no tunnelling, diffusion or count of equivalent paths. Where two fragments meet, a constant is per site, and is to be multiplied by both coverages. The adsorbate's atoms vibrate harmonically on a rigid slab, with imaginary modes and those under 50 cm⁻¹ raised to that, which understates the entropy of what is loosely bound.", "°C": [200, 300, 400], "forward": {"rev-vdW-DF2_zero_point_change_to_the_top_eV": -0.13, "rev-vdW-DF2_prefactor_over_the_top_at_300_°C_per_s": "6.3e+12", "log10_rate_constant_per_s": {"rev-vdW-DF2": [2.5, 4.3, 5.6], "r²SCAN+rVV10": [2.2, 4.0, 5.4], "optB88-vdW": [1.8, 3.8, 5.1], "RPBE": [3.7, 5.4, 6.5], "range": [1.9, 1.6, 1.4], "range_without_RPBE": [0.7, 0.5, 0.5]}}, "backward": {"rev-vdW-DF2_zero_point_change_to_the_top_eV": -0.1, "rev-vdW-DF2_prefactor_over_the_top_at_300_°C_per_s": "4.8e+12", "log10_rate_constant_per_s": {"rev-vdW-DF2": [1.3, 3.3, 4.7], "r²SCAN+rVV10": [0.8, 2.9, 4.3], "optB88-vdW": [1.3, 3.3, 4.7], "RPBE": [1.6, 3.5, 4.9], "range": [0.8, 0.6, 0.6], "range_without_RPBE": [0.5, 0.4, 0.4]}}}, "in_rev-vdW-DF2": {"apart": {"CCHCHCHCCHO*": "C to 4 Mo; C to 1 Mo (×2); H to 1 Mo; C to 2 Mo (×3); O to 1 Mo", "O*": "O to 4 Mo", "CCCHCHCCHO*": "C to 4 Mo (×2); C to 1 Mo (×3); C to 3 Mo; O to 2 Mo", "OH*": "O to 2 Mo"}, "along_the_path": {"before": {"eV_against_the_top_on_the_structures_mesh": -0.78, "parting_C2–H3_Å": 1.13, "forming_H3–O12_Å": 2.54, "bonded": "C to 4 Mo; C to 1 Mo (×2); C to 2 Mo (×3); O to 1 Mo; O to 2 Mo"}, "top": {"eV_against_the_top_on_the_structures_mesh": 0.0, "parting_C2–H3_Å": 1.48, "forming_H3–O12_Å": 1.33, "bonded": "C to 4 Mo (×2); H to 1 Mo; C to 1 Mo; C to 2 Mo (×3); O to 1 Mo; O to 2 Mo"}, "after": {"eV_against_the_top_on_the_structures_mesh": -1.11, "parting_C2–H3_Å": 3.08, "forming_H3–O12_Å": 0.98, "bonded": "C to 4 Mo (×2); C to 1 Mo (×2); C to 2 Mo (×2); O to 1 Mo; O to 2 Mo"}}, "at_the_top": {"bonds_to_the_slab_Å": {"C1–Mo(s)": [2.13, 2.18, 2.21, 2.23], "C2–Mo(s)": [2.31, 2.58, 2.67, 2.68], "H3–Mo(s)": [2.11], "C4–Mo(s)": [2.25], "C6–Mo(s)": [2.54, 2.69], "C8–Mo(s)": [2.18, 2.22], "C9–Mo(s)": [2.41, 2.6], "O11–Mo(s)": [1.99], "O12–Mo(s)": [2.01, 2.08]}, "own_bonds_Å": {"C1–C2": 1.44, "C2–C4": 1.44, "C4–C6": 1.43, "C6–C8": 1.43, "C8–C9": 1.44, "C9–O11": 1.35}, "bader_charge_e": -3.28, "bader_charges_e": {"C1": -0.87, "C2": -0.46, "C4": -0.17, "C6": -0.14, "C8": -0.42, "C9": 0.43, "O11": -1.06, "O12": -1.07}, "work_function_eV": {"clean": 4.27, "with_it": 4.49}, "d_band_centre_of_the_bonded_atoms_when_clean_eV": -0.15, "largest_move_of_a_slab_atom_Å": 0.22, "wavenumbers_cm-1": "1549i 142 173 201 219 237 275 286 312 335 393 435 469 488 525 544 558 662 717 753 807 859 906 981 1046 1101 1153 1191 1224 1273 1318 1350 1383 2943 3005 3023", "structure_Å": "C1 0.00 0.00 0.50; C2 0.99 -0.89 1.06; H3 1.11 -2.35 1.30; C4 2.10 -0.45 1.87; H5 2.59 -1.18 2.53; C6 2.54 0.91 1.91; H7 3.42 1.11 2.53; C8 1.81 2.06 1.45; C9 2.48 3.33 1.56; H10 1.85 4.23 1.52; O11 3.73 3.52 2.02; O12 1.87 -3.43 1.24; Mo(s) 0.95 -0.13 -1.51; Mo(s) -1.74 0.35 -0.68; Mo(s) 0.06 2.15 0.14; Mo(s) -0.76 -2.03 0.06; Mo(s) 1.82 -2.61 -0.67; Mo(s) 3.45 -0.57 0.07; Mo(s) 2.68 1.89 -0.59; Mo(s) 4.39 3.82 0.17; Mo(s) 2.53 -4.95 0.10"}}, "run_times": ["a search for a fragment's poses with the learned potential PET-MAD (95 atoms): 568 s on 16 vCPUs (AMD EPYC).", "a search for a step's saddles with the learned potential PET-MAD (96 atoms): 1,249 s on 16 vCPUs (Intel Xeon).", "rev-vdW-DF2 search for a saddle and its ends in our DFT code, with the learned potential PET-MAD choosing the steps, 2 runs (96 atoms): 883 to 1,128 s each on 16 vCPUs (AMD EPYC, Intel Xeon).", "rev-vdW-DF2 relaxation of a slab in our DFT code (84 atoms): 71 s on 16 vCPUs (Intel Xeon).", "rev-vdW-DF2 single point on a slab in our DFT code, with a search for lower electronic states, 3 runs (84 to 96 atoms): 55 to 929 s each on 16 vCPUs (AMD EPYC, Intel Xeon).", "r²SCAN+rVV10 single point on a slab in our DFT code, with a search for lower electronic states, 2 runs (84 to 96 atoms): 183 to 332 s each on 16 vCPUs (AMD EPYC).", "optB88-vdW single point on a slab in our DFT code, with a search for lower electronic states, 2 runs (84 to 96 atoms): 81 to 92 s each on 16 vCPUs (AMD EPYC, Intel Xeon).", "RPBE single point on a slab in our DFT code, with a search for lower electronic states, 2 runs (84 to 96 atoms): 77 to 168 s each on 16 vCPUs (AMD EPYC, Intel Xeon).", "searches for saddles and their ends with a learned potential, and not DFT (96 atoms): 19 s on one shared H100.", "rev-vdW-DF2 force constants of an adsorbate by finite differences in our DFT code, 2 runs (96 atoms): 908 to 2,538 s each on 16 vCPUs (AMD EPYC, Intel Xeon)."]}